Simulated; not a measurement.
{"formula": "CaY2ScCo", "space_group": "P4/mmm", "property": "a calculation that gave no result", "of": {"calculation": "magnetocrystalline anisotropy", "settings": {"functional": "r2SCAN", "self-consistent": false}}, "method": {"name": "magnetocrystalline anisotropy, for the crystal as relaxed in r²SCAN", "program": "dft"}, "notes": ["The remaining notes are on the crystal's structure and ground state.", "r²SCAN puts the magnetic metals Cr, Fe and Co too low in energy beside many of their compounds, so one that has been made can seem unstable, most of all where that element is among its competing phases.", "r²SCAN can give a metal moments that are too large, or that the real one lacks, and can choose the wrong order."], "structure": {"cell": {"a": 5.389, "c": 4.925}, "sites": [["Ca", "1a", 0, 0, 0], ["Y", "2e", 0, 0.5, 0.5], ["Sc", "1c", 0.5, 0.5, 0], ["Co", "1d", 0.5, 0.5, 0.5]], "relaxed_in": "r²SCAN", "starting_structure": "a calculated one from the Alexandria database"}, "ground_state": {"method": "r²SCAN", "program": "dft", "energy_above_hull_meV_per_atom": 147, "magnetic_order": "antiferromagnetic"}, "notes_on_the_results": {"notes": ["The anisotropy is not settled, since the spins' response to spin–orbit coupling could not be solved."]}, "run_times": {"this_calculation": ["r²SCAN single point with force-theorem magnetic anisotropy, stopped by an error (10 atoms, 128 k-points, spin-polarised): 47 s on 16 vCPUs (AMD EPYC)."]}}